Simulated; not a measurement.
{"formula": "Y2In3Sn", "space_group": "Pmm2", "property": "relaxed structure and formation energy", "method": {"name": "r²SCAN", "program": "dft", "known_error": "On alloys and other crystals with few anions or none in our tests, it missed measured formation enthalpies by 0.05 eV per atom and volumes by 1.5% on average. Its competing phases and elements may have used any of our builds. Put on one zero, their energies agreed within 0.13 meV per atom in nine of ten, but about one magnetic run in fifty ended in another state."}, "notes": ["The values with spin–orbit coupling rest on a further run, with no atom moved. All the others leave it out.", "The hull is built from a list of measured and predicted phases of these elements, in the same method. Most of those were relaxed by a learned potential and then loosely by DFT, which in a few left the potential's cell as it was.", "In our tests the cohesive energies of 22 transition metals missed by 0.4 eV per atom on average, and a compound carries its elements' errors in proportion.", "The states at the Fermi level are averaged over about 0.1 eV.", "A label such as Y1 counts that element's sites, in the structure's order.", "The formation energy is relative to hcp Y (ferromagnetic in r²SCAN, unlike the real metal; the moments lower that metal by about 40 meV per Y atom), tetragonal In and grey Sn.", "Our list of phases has no other structure of this formula, so none was compared.", "r²SCAN puts grey tin, the reference for Sn, about 0.1 eV per atom too far below white tin, the metal (against the real difference in Mehl et al., arXiv:2010.07168). So a metal's formation energy can be about 0.1 eV too high for each Sn atom, as our fit to measured intermetallics also finds, with a wide scatter. That changes its energy above the hull only where elemental Sn is a competing phase."], "caution": "Some of these results are doubtful; see the notes after them.", "structure": {"cell": {"a": 3.511, "b": 5.054, "c": 8.615}, "sites": [["Y", "1a", 0, 0, 0], ["Y", "1b", 0, 0.5, 0.5043], ["In", "1c", 0.5, 0, 0.3332], ["In", "1c", 0.5, 0, 0.665], ["In", "1d", 0.5, 0.5, 0.1738], ["Sn", "1d", 0.5, 0.5, 0.8374]], "relaxed_in": "r²SCAN", "before_relaxation": {"source": "a guess, made by putting other elements into a known structure and scaling its cell", "space_group": "Pmm2", "cell": {"a": 4.46, "b": 4.466, "c": 7.75}, "sites": [["Y", "1a", 0, 0, 0], ["Y", "1b", 0, 0.5, 0.4939], ["In", "1c", 0.5, 0, 0.3261], ["In", "1c", 0.5, 0, 0.6512], ["In", "1d", 0.5, 0.5, 0.1737], ["Sn", "1d", 0.5, 0.5, 0.8329]]}}, "values": {"formation_energy_eV_per_atom": -0.494, "energy_above_hull_meV_per_atom": 142, "cohesive_energy_eV_per_atom": 3.61, "band_gap_eV": 0.0, "states_at_fermi_level_per_eV_per_atom": 0.34, "unenhanced_sommerfeld_coefficient_mJ_per_K2_per_mol_of_atoms": 0.81, "density_g_per_cm3": 6.96, "volume_Å3_per_atom": 25.48, "magnetic_order": "none", "formation_energy_with_spin_orbit_eV_per_atom": -0.498, "band_gap_with_spin_orbit_eV": 0.0, "states_at_fermi_level_with_spin_orbit_per_eV_per_atom": 0.34, "dimensions_of_bonding": 3, "is_polar": true, "nearest_neighbours_Å": {"In–In": 2.86, "In–Sn": 2.9, "Y–In": 3.34}, "neighbours": {"Y1": "8 In (2 at 3.36, 2 at 3.38 and 4 at 3.42 Å), 4 Sn at 3.38 Å and 2 Y at 3.51 Å", "Y2": "10 In (2 at 3.34, 4 at 3.37 and 4 at 3.41 Å), 2 Sn at 3.36 Å and 2 Y at 3.51 Å", "In1": "5 In (1 at 2.86, 2 at 2.88 and 2 at 3.51 Å) and 6 Y (2 at 3.36 and 4 at 3.41 Å)", "In2": "3 In (1 at 2.86 and 2 at 3.51 Å), 2 Sn at 2.93 Å and 6 Y (4 at 3.37 and 2 at 3.38 Å)", "In3": "4 In (2 at 2.88 and 2 at 3.51 Å), 1 Sn at 2.90 Å and 6 Y (2 at 3.34 and 4 at 3.42 Å)", "Sn": "3 In (1 at 2.90 and 2 at 2.93 Å), 6 Y (2 at 3.36 and 4 at 3.38 Å) and 2 Sn at 3.51 Å"}, "lowest_mixture_of_other_formulas": [{"formula": "YIn3", "space_group": "Pm-3m", "share_of_atoms": 0.667, "formation_energy_eV_per_atom": -0.528, "structure_is_from": "the Materials Project"}, {"formula": "YSn", "space_group": "Cmcm", "share_of_atoms": 0.333, "formation_energy_eV_per_atom": -0.853, "structure_is_by_analogy": true}], "energy_above_that_mixture_meV_per_atom": 142}, "notes_on_the_results": {"notes": ["DFT reaches this structure both by itself and after a learned potential has taken the relaxation's first steps. No distortion of lower symmetry was looked for, except any that an order of spins or orbitals brings, so the crystal may be unstable against one.", "The crystal's relaxation moved far from the starting structure.", "No lower state came from starting with parallel spins."]}, "run_times": {"relaxation_and_ground_state": ["The learned potential PET-MAD, first guess at the structure, which DFT may not use (6 atoms): 11 s on 4 vCPUs (AMD EPYC).", "r²SCAN single point, 6 runs (6 atoms): from 10 s (210 k-points, light settings) to 22 s (560 k-points) on 4 vCPUs (AMD EPYC), summing to 85 s.", "r²SCAN relaxation, 3 runs (6 atoms): from 18 s (96 k-points, 5 steps) to 25 s (240 k-points, 6 steps) on 4 vCPUs (AMD EPYC), summing to 62 s.", "r²SCAN single point with band energies (6 atoms, 288 k-points, bands at 275 k-points): 9 s on 16 vCPUs (AMD EPYC).", "r²SCAN single point with density of states (6 atoms, 128 k-points, 1,024-point k-mesh for the density of states): 23 s on 4 vCPUs (AMD EPYC).", "r²SCAN+SOC single point with density of states (6 atoms, 128 k-points, 1,024-point k-mesh for the density of states): 26 s on 16 vCPUs (AMD EPYC).", "Together these used 21 vCPU-minutes."]}}